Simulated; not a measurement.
{"formula": "MnAl2Te4", "space_group": "I-4", "property": "refractive index and optical absorption", "method": {"name": "r²SCAN+rVV10 by independent particles, moved to HSE06's gap, without excitons, local fields, phonons or spin–orbit coupling", "program": "dft", "known_error": "We have no test on magnets, and in our tests on 54 other crystals with direct gaps over 1.2 eV, it missed the refractive index measured below the gap by 3% on average."}, "notes": ["In a magnet one shift for all transitions is crude, and those within an ion's own shell, which colour many such crystals, are missing. If p, d or f levels of Te form a band edge, spin–orbit coupling mixes them, which can brighten a weak or forbidden transition, though not one that parity forbids.", "Spin–orbit coupling, which is left out, narrows the band gap by an estimated 0.15 eV, and may move the onsets by as much.", "The onsets share the error of HSE06's gap. In our tests on eight chalcogenides of divalent manganese, HSE06 missed the measured gap by 0.3 eV on average, and was about 1 eV too narrow in the one oxide.", "The remaining notes are on the crystal's structure and ground state.", "Without a U, the gap in r²SCAN+rVV10 of a compound with moments on an open d shell can be several times too narrow.", "With spin–orbit coupling a gap in r²SCAN+rVV10 is usually too narrow, so it needn't be nearer the real one than the gap without.", "r²SCAN+rVV10 can choose the wrong magnetic order, or give one to a crystal that really has none."], "caution": "Some of these results are doubtful; see the notes after them.", "values": {"refractive_index_at_long_wavelengths": 2.61, "electronic_permittivity": 6.81, "refractive_index_at_589_nm": 2.83, "refractive_index_at_589_nm_by_polarisation": {"across c": 2.84, "along c": 2.83}, "birefringence_at_long_wavelengths": 0.007, "birefringence_at_589_nm": 0.008, "abbe_number": null, "onset_of_direct_absorption_at_1_per_μm_eV": 2.74, "onset_above_band_gap_eV": 0.2, "onset_of_direct_absorption_at_10_per_μm_eV": 3.13, "direct_absorption_at_589_nm_per_μm": 0, "efficiency_of_an_ideal_solar_cell_0.5_μm_thick_by_direct_absorption_percent": 7.6}, "structure": {"cell": {"a": 6.11, "c": 11.792}, "sites": [["Mn", "2a", 0, 0, 0], ["Al", "2b", 0, 0, 0.5], ["Al", "2c", 0, 0.5, 0.25], ["Te", "8g", 0.2322, 0.2529, 0.6342]], "relaxed_in": "r²SCAN+rVV10", "starting_structure": "a calculated one from the Alexandria database"}, "ground_state": {"method": "r²SCAN+rVV10", "program": "dft", "energy_above_hull_meV_per_atom": 0, "magnetic_order": "antiferromagnetic"}, "notes_on_the_results": {"notes": ["Every transition is moved up by 0.61 eV, which makes the least direct gap 2.64 eV, as in HSE06. The band gap in HSE06 is 2.54 eV, and without phonons nothing is absorbed between the two.", "The transition across r²SCAN+rVV10's least direct gap is forbidden or nearly so: its Kane energy 2|p|²/m is under 0.01 eV. The first transition at that point whose mean Kane energy is 1 eV or more lies 0.86 eV higher.", "The polarisations' onsets lie close together: their spread, from where one reaches 1 per μm to where all do, is 0.07 eV.", "Up to 10 eV, the mean ε₂, smoothed, has a peak of 13 at 6.0 eV.", "The mean index rises by 0.2233 from 656 to 486 nm, for an Abbe number of 8.2, which doesn't count, since the crystal absorbs at or near those wavelengths.", "Sunlight (AM1.5G) offers 5.8 mA/cm² above the band gap of 2.54 eV, of which a film 500 nm thick on a mirror, with no reflection at its front, absorbs 3.7 by direct transitions. With only the radiative loss of a perfect absorber with that gap, a film's efficiency would be 7.6%.", "The order of its spins splits polarisations that the given structure makes alike, so the spread of the onsets is unsure, and the birefringence may owe something to that order."]}, "run_times": {"this_property": ["HSE06 single point with band energies (14 atoms, 18 k-points, bands at 7 k-points, spin-polarised): 92 s on 16 vCPUs (AMD EPYC).", "r²SCAN+rVV10 single point with independent-particle optics, 2 runs (14 atoms, 108 k-points, spin-polarised): 89 s (1 k-point for the optics, 38 empty bands) and 23 min (87 empty bands) on 16 vCPUs (AMD EPYC).", "Together these used 6.9 vCPU-hours."]}}